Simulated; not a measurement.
{"formula": "Zr3GeB", "space_group": "Cmcm", "property": "Bader charges", "method": {"name": "r²SCAN, with Bader's analysis of the density", "program": "our DFT code", "known_error": "In our tests on over 100 crystals, our DFT code's and VASP's mean charges of an element differed by 0.01 e in the median, and by about 0.3 e at most, in perchlorates, where our DFT code's match a calculation with all the electrons."}, "notes": ["Sites are numbered by element in the order of the structure's list, and are given only where an element's atoms differ by 0.05 e or more.", "A Bader charge is not an oxidation state: in a salt it's usually smaller, and in an alloy it also counts how the atoms share the space.", "Our own script averages the atoms' charges, and gives any maximum of the density on a bond between two like atoms of a non-metal or metalloid to those atoms.", "Electrons between the atoms, as in an electride, count as an atom's unless the density has a maximum there."], "values": {"mean_charges_e": {"Zr": 1.34, "Ge": -1.85, "B": -2.19}, "charges_of_unlike_sites_e": {"Zr1": 1.38, "Zr2": 1.33}, "mean_basin_volumes_Å3": {"Zr": 16.0, "Ge": 26.1, "B": 17.5}}, "structure": {"cell": {"a": 3.645, "b": 11.016, "c": 9.12}, "sites": [["Zr", "4c", 0, 0.0581, 0.25], ["Zr", "8f", 0, 0.3634, 0.0504], ["Ge", "4c", 0, 0.7554, 0.25], ["B", "4a", 0, 0, 0]], "relaxed_in": "r²SCAN", "starting_structure": "a calculated one from the Open Quantum Materials Database"}, "ground_state": {"method": "r²SCAN", "program": "our DFT code", "energy_above_hull_meV_per_atom": 85, "magnetic_order": "none"}, "run_times": {"this_property": ["Our DFT code, r²SCAN single point with Bader charges (10 atoms, 576 k-points): 64 s on 4 vCPUs (Intel Xeon)."]}}